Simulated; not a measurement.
{"step": "N(CH3)2* → CH3NCH2* + H*", "covered_by": "Si*, 20 in the cell, or 12.6 a nm²", "face": "MnP-type RhSi(011)", "about": "Part of a network of reactions for the thermal atomic layer deposition of RhSi on itself. The slab was cut from the crystal at rev-vdW-DF2's lattice (a = 5.570, b = 3.107, c = 6.393 Å), and is 7.0 Å thick, with its lowest 50% of atoms held and Si outermost. In rev-vdW-DF2 it had the lowest surface energy of 38 endings of 9 low-index faces that aren't polar, each in its smallest cell, at chemical potentials midway between those of the film's equilibria with its two neighbouring solids. In rev-vdW-DF2's tests of this slab with Cl, CO and an adatom, a finer k-mesh than the energies' moved an energy of adsorption by up to 0.02 eV (1.2%), and more held layers by 0.05 eV (3.8%), where the percentages are of those energies' mean size. The film is taken to be this form of the crystal, though it may grow in another, or be amorphous.", "method": "Plane-wave PAW DFT in our DFT code. rev-vdW-DF2 made the structures and vibrations, from starts that learned potentials proposed, and r²SCAN+rVV10, optB88-vdW and RPBE are single points on those structures. optB88-vdW is close kin to rev-vdW-DF2, so their agreement shows little. RPBE has no dispersion, so it binds large fragments too weakly, to the slab and to each other. A star marks what is adsorbed. Energies are electronic, with no zero-point energy unless they say so. PET-MAD ran with D3 dispersion. The slab is Rh48Si48, with its lowest 48 atoms held, in a cell of 1.58 nm² by 25 Å, with a dipole correction. Its k-mesh is 2×2 shifted for structures and 2×2 shifted for energies, which are extrapolated from a Gaussian smearing of 0.2 eV. Each energy had a search for lower electronic states. rev-vdW-DF2's also tested for a magnet, and the other methods have spin only where it found one. In a bond or a structure the slab's atoms are marked (s) and the layer's (l), and z is from the slab's highest atom under the layer alone. Atoms count as bonded within 1.22 times the sum of their covalent radii plus 0.1 Å, and hollows of different stacking aren't told apart. Wavenumbers are with the slab held still, so by the reduced mass the stretch of a bond to one of its atoms is too low, by up to about half where that atom is much the lighter. The layer is held still too, so the stretch of a heavy atom's bond to one of its light atoms can be several times too low. The layer serves as the surface. Its atoms stay near their places in the lowest arrangement found in which all touch the slab, and none of the slab's moves by over about 1.8 Å. Each energy is taken against that layer alone. Whatever the equation names is added to the whole layer. Whether such a layer would form, or last at a process's temperature, isn't tested here. Each reactant and product is at its lowest found, in a cell of its own with the whole layer.", "the_layer_alone_in_rev-vdW-DF2": {"copies_by_their_bonds": {"Si to 2 Rh and 1 Si": 8, "Si to 1 Rh and 1 Si": 7, "Si to 1 Si": 3, "Si to 2 Rh": 1, "Si to 1 Rh and 2 Si": 1}, "contacts_of_bonding_length_between_copies": {"Si–Si": 27}}, "search": "The learned potential PET-MAD began 18 scans and 40 guesses with the bonds half made, and refined the lowest. DFT tried 3 of its lowest paths, and a lower one may exist. Moves between sites are taken to be faster than the step.", "known_errors": ["Against 15 barriers of small molecules on Ru, Rh, Ir and NiAl, derived from measurements (three are those of functionals that match molecular beams, one of them RPBE), the mean absolute error was 0.41 eV (46% of the mean size) in rev-vdW-DF2, 0.50 (55%) in r²SCAN+rVV10, 0.35 (39%) in optB88-vdW and 0.16 (18%) in RPBE. On average rev-vdW-DF2 put the 7 from the gas 0.56 eV (77%) too low, the 5 splittings on the surface 0.29 eV (31%) too low and the 3 recombinations 0.28 eV (22%) too high. In rev-vdW-DF2, 29 differences between them of over 0.2 eV (0.87 on average) were 58% off, and 86% had the right sign. So rev-vdW-DF2 missed our pass mark (0.2 eV and 25%, with differences under 50% off and 85% right in sign). RPBE met it. Trends between faces are barely tested. No measured case had a halogen, a precursor or a large ligand, or was on Mo or a silicide.", "That check is of clean faces. Among spectators only two values were checked, water's binding among O on Ru and CO's barrier to burning among O on Rh (with 0.44 of a layer, against the measured 0.5), and the mean absolute error was 0.18 eV (20% of the mean size) in rev-vdW-DF2, 0.33 (37%) in r²SCAN+rVV10, 0.18 (21%) in optB88-vdW and 0.27 (30%) in RPBE. These are too few for a pass.", "A lower arrangement may exist. A fragment that is no step's reactant has seldom had such a start.", "Of 161 random states and tops on covered faces, a search twice as long from another seed found one lower by over 0.1 eV for 29 (18%), by 1.12 eV at most, and only a higher one for 25. It found one for 1 of the 2 that had none.", "In 14 random cases with no spin in the narrower cells, VASP's r²SCAN+rVV10 gave the saddles' heights over their two ends within 0.008 eV of this program's on average (1.0% of their mean size), and 0.04 eV at worst."], "outcome": "The top is a saddle that was converged on DFT's forces, with a negative curvature along its mode. DFT relaxations from its two sides gave the structures before and after it. Those could stop at 0.05 eV/Å, so either may be a shelf and no true minimum.", "top_above_the_reactants_eV": {"covered": {"rev-vdW-DF2": 1.06, "r²SCAN+rVV10": 1.19, "optB88-vdW": 0.94, "RPBE": 0.83, "range": "0.36 eV, 36% of their mean size (0.25 eV without RPBE)"}, "clean": {"rev-vdW-DF2": 0.82, "r²SCAN+rVV10": 0.86, "optB88-vdW": 0.84, "RPBE": 0.95}}, "top_above_the_products_eV": {"covered": {"rev-vdW-DF2": 1.36, "r²SCAN+rVV10": 1.58, "optB88-vdW": 1.23, "RPBE": 0.83, "range": "0.75 eV, 60% of their mean size (0.35 eV without RPBE)"}, "clean": {"rev-vdW-DF2": 0.27, "r²SCAN+rVV10": 0.32, "optB88-vdW": 0.29, "RPBE": 0.34}}, "reaction_energy_eV": {"covered": {"rev-vdW-DF2": -0.3, "r²SCAN+rVV10": -0.39, "optB88-vdW": -0.29, "RPBE": 0.01, "range": "0.40 eV, 162% of their mean size (0.10 eV without RPBE)", "signs": "too near zero to tell"}, "clean": {"rev-vdW-DF2": 0.55, "r²SCAN+rVV10": 0.54, "optB88-vdW": 0.55, "RPBE": 0.61}}, "rise_of_the_top_from_the_clean_face_eV": {"rev-vdW-DF2": 0.32, "r²SCAN+rVV10": 0.37, "optB88-vdW": 0.26, "RPBE": 0.29, "range": "0.11 eV, 35% of their mean size (0.11 eV without RPBE)", "signs": "agree"}, "rates": {"about": "By transition-state theory, at kT/h over the highest in free energy of the top and the two sides, with no tunnelling, diffusion or count of equivalent paths. Where two fragments meet, a constant is per site, and is to be multiplied by both coverages. The adsorbate's atoms vibrate harmonically on a rigid slab, with imaginary modes and those under 50 cm⁻¹ raised to that, which understates the entropy of what is loosely bound. They leave out the layer's own vibrations and the entropy of its arrangements.", "°C": [200, 300, 400], "forward": {"rev-vdW-DF2_zero_point_change_to_the_top_eV": -0.18, "rev-vdW-DF2_prefactor_over_the_top_at_300_°C_per_s": "2.2e+13", "log10_rate_constant_per_s": {"rev-vdW-DF2": [3.9, 5.6, 6.8], "r²SCAN+rVV10": [2.5, 4.5, 5.9], "optB88-vdW": [5.1, 6.6, 7.7], "RPBE": [6.3, 7.6, 8.5], "range": [3.8, 3.1, 2.6], "range_without_RPBE": [2.6, 2.1, 1.8]}}, "backward": {"rev-vdW-DF2_zero_point_change_to_the_top_eV": -0.08, "rev-vdW-DF2_prefactor_over_the_top_at_300_°C_per_s": "1.1e+14", "log10_rate_constant_per_s": {"rev-vdW-DF2": [0.3, 2.8, 4.5], "r²SCAN+rVV10": [-2.0, 0.9, 2.9], "optB88-vdW": [1.6, 3.9, 5.5], "RPBE": [6.0, 7.5, 8.5], "range": [8.0, 6.6, 5.6], "range_without_RPBE": [3.6, 3.0, 2.6]}}}, "in_rev-vdW-DF2": {"apart": {"N(CH3)2*": "N to 2 Si", "CH3NCH2*": "C to 1 Si; N to 2 Si", "H*": "H to 1 Si"}, "along_the_path": {"before": {"eV_against_the_top_on_the_structures_mesh": -1.0, "parting_C1–H3_Å": 1.11, "bonded": "N to 1 Si"}, "top": {"eV_against_the_top_on_the_structures_mesh": 0.0, "parting_C1–H3_Å": 1.82, "bonded": "H to 1 Si; N to 1 Si"}, "after": {"eV_against_the_top_on_the_structures_mesh": -0.06, "parting_C1–H3_Å": 2.53, "bonded": "H to 1 Si; N to 1 Si"}}, "at_the_top": {"bonds_to_the_slab_Å": {"H3–Si(l)": [1.6], "N5–Si(l)": [1.86]}, "own_bonds_Å": {"C1–H2": 1.09, "C1–H4": 1.09, "C1–N5": 1.32, "N5–C6": 1.47, "C6–H7": 1.1, "C6–H8": 1.1, "C6–H9": 1.1}, "bader_charge_e": -0.81, "bader_charges_e": {"C1": 0.52, "H2": 0.07, "H3": -0.49, "H4": 0.08, "N5": -1.4, "C6": 0.32, "H7": 0.04, "H8": 0.03, "H9": 0.04}, "work_function_eV": {"the_layer_alone": 4.66, "with_it": 3.98}, "wavenumbers_cm-1": "305i 78 101 116 221 262 290 419 526 648 735 898 943 1070 1096 1225 1308 1396 1425 1434 1449 1525 2925 2996 2997 3033 3113", "structure_Å": "C1 0.00 0.00 3.84; H2 -0.08 -0.58 4.76; H3 0.09 -1.58 2.93; H4 -0.91 0.21 3.26; N5 1.05 0.78 3.66; C6 2.22 0.60 4.53; H7 2.75 1.56 4.64; H8 1.91 0.24 5.52; H9 2.92 -0.13 4.08; Si(l) 0.00 -2.46 1.61; Si(l) 1.17 1.87 2.16"}}, "doubts": ["Some of these results are doubtful; see the notes after them."], "notes_on_the_results": {"doubts": ["CH3NCH2* moves distant atoms of the slab or the layer by up to 0.45 Å, so its energy may include a change of the face itself.", "The top moves an atom of the slab or the layer by 0.81 Å, so it doesn't simply lie on the face as that was cut.", "In rev-vdW-DF2 the minimum just after the top is shallow, and lies about 1.30 eV above the products' own states. The way on from there wasn't followed, so the barrier may be too low."]}, "run_times": ["a search for a fragment's layers with the learned potential PET-MAD (132 atoms): 6,828 s on 16 vCPUs (AMD EPYC).", "anneals by molecular dynamics, and relaxations with a learned potential, and not DFT (116 atoms): 104 s on one shared H100.", "relaxations with a learned potential, and not DFT (116 atoms): 1 s on one shared H100.", "rev-vdW-DF2 relaxation of a slab in our DFT code, 5 runs (116 atoms): 104 to 206 s each on 16 vCPUs (AMD EPYC).", "rev-vdW-DF2 single point on a slab in our DFT code, with a search for lower electronic states, 4 runs (116 to 125 atoms): 42 to 527 s each on 16 vCPUs (AMD EPYC, Intel Xeon).", "a search for a fragment's poses with the learned potential PET-MAD (125 atoms): 1,109 s on 16 vCPUs (Intel Xeon).", "a search for a step's saddles with the learned potential PET-MAD (125 atoms): 1,411 s on 16 vCPUs (AMD EPYC).", "rev-vdW-DF2 search for a saddle and its ends in our DFT code, with the learned potential PET-MAD choosing the steps (125 atoms): 1,315 s on 16 vCPUs (Intel Xeon).", "r²SCAN+rVV10 single point on a slab in our DFT code, with a search for lower electronic states, 2 runs (116 to 125 atoms): 243 to 282 s each on 16 vCPUs (AMD EPYC).", "optB88-vdW single point on a slab in our DFT code, with a search for lower electronic states, 2 runs (116 to 125 atoms): 49 to 56 s each on 16 vCPUs (AMD EPYC).", "RPBE single point on a slab in our DFT code, with a search for lower electronic states, 2 runs (116 to 125 atoms): 36 to 109 s each on 16 vCPUs (AMD EPYC, Intel Xeon).", "rev-vdW-DF2 force constants of an adsorbate by finite differences in our DFT code, 2 runs (125 atoms): 595 to 1,442 s each on 16 vCPUs (AMD EPYC, Intel Xeon)."]}